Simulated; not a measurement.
{"series": "Ions by the loss of vinyl from Ga(vinyl)ₙ, in the gas", "what_changes": "the number of vinyl ligands, n", "about": "These values are gathered from the members' own records, and the series may have further members that aren't given here. A pair of members is compared in the methods that have both. The methods disagree on it if two put it in opposite orders, each by more than any stated margin, and it's otherwise too close to tell if one is within that margin. Signs are counted likewise. A percentage is null where the mean size is within the margin. Agreement between methods doesn't show that they're right.", "quantities": [{"quantity": "the threshold at 0 K of dissociative attachment, with the electron on what is lost, in eV", "methods_and_checks": ["A threshold is the least energy that an electron has to bring for the parts at rest, with no barrier or resonance calculated, and a negative one means that the step gives out energy. Single points in PySCF, in a triple-zeta basis with diffuse functions (quadruple zeta for CCSD(T)), on ωB97X-D3(BJ) structures, with a shared spin–orbit shift and, unless the value is vertical, zero-point energy. A member may never have been made. Each ion has the lowest form that any start reached. Other isomers weren't searched for, and may lie lower. Thresholds of attachment aren't checked against measurements."], "members": [{"member": "e⁻ + Ga(vinyl) → Ga + C2H3⁻", "ωB97M-V": 2.33, "PBE0-D3(BJ)": 2.43, "r²SCAN-D4": 2.39, "B2GP-PLYP-D3(BJ)": 2.48, "CCSD(T)": 2.38}, {"member": "e⁻ + Ga(vinyl)2 → Ga(vinyl) + C2H3⁻", "ωB97M-V": 1.0, "PBE0-D3(BJ)": 1.26, "r²SCAN-D4": 1.29, "B2GP-PLYP-D3(BJ)": 1.19, "CCSD(T)": 1.06}, {"member": "e⁻ + Ga(vinyl)3 → Ga(vinyl)2 + C2H3⁻", "ωB97M-V": 2.95, "PBE0-D3(BJ)": 3.0, "r²SCAN-D4": 2.92, "B2GP-PLYP-D3(BJ)": 3.06, "CCSD(T)": 3.05}], "agreement": {"margin": 0.05, "all methods": {"on_each_member's_sign": {"agree": 3, "disagree": 0}, "on_each_pair's_order": {"agree": 3, "disagree": 0}}, "PBE0-D3(BJ) against ωB97M-V": {"on_each_member's_sign": {"agree": 3, "disagree": 0}, "on_each_pair's_order": {"agree": 3, "disagree": 0}, "mean_difference": 0.137, "mean_absolute_difference_as_percent_of_the_mean_size": 6.5, "mean_absolute_difference_in_changes_between_members_as_percent_of_their_mean_size": 10.8}, "r²SCAN-D4 against ωB97M-V": {"on_each_member's_sign": {"agree": 3, "disagree": 0}, "on_each_pair's_order": {"agree": 3, "disagree": 0}, "mean_difference": 0.107, "mean_absolute_difference_as_percent_of_the_mean_size": 6.1, "mean_absolute_difference_in_changes_between_members_as_percent_of_their_mean_size": 16.4}, "B2GP-PLYP-D3(BJ) against ωB97M-V": {"on_each_member's_sign": {"agree": 3, "disagree": 0}, "on_each_pair's_order": {"agree": 3, "disagree": 0}, "mean_difference": 0.15, "mean_absolute_difference_as_percent_of_the_mean_size": 7.2, "mean_absolute_difference_in_changes_between_members_as_percent_of_their_mean_size": 4.1}, "CCSD(T) against ωB97M-V": {"on_each_member's_sign": {"agree": 3, "disagree": 0}, "on_each_pair's_order": {"agree": 3, "disagree": 0}, "mean_difference": 0.07, "mean_absolute_difference_as_percent_of_the_mean_size": 3.3, "mean_absolute_difference_in_changes_between_members_as_percent_of_their_mean_size": 2.6}}}, {"quantity": "the threshold at 0 K of dissociative ionisation, in eV", "methods_and_checks": ["A threshold is the least energy that an electron has to bring for the parts at rest, with no barrier or resonance calculated, and a negative one means that the step gives out energy. Single points in PySCF, in a triple-zeta basis with diffuse functions (quadruple zeta for CCSD(T)), on ωB97X-D3(BJ) structures, with a shared spin–orbit shift and, unless the value is vertical, zero-point energy. A member may never have been made. Each ion has the lowest form that any start reached. Other isomers weren't searched for, and may lie lower. The check that follows covers only the members that are marked as within it. On 16 measured thresholds of dissociative ionisation (of halomethanes, three hydrides and three carbonyls), ωB97M-V is off by a mean of 0.25 eV (2.1%), which passes the limit of 3% that was set beforehand, as do its trends."], "members": [{"member": "e⁻ + Ga(vinyl) → Ga⁺ + C2H3 + 2 e⁻", "ωB97M-V": 8.95, "PBE0-D3(BJ)": 8.99, "r²SCAN-D4": 9.02, "B2GP-PLYP-D3(BJ)": 9.02, "CCSD(T)": 9.02}, {"member": "e⁻ + Ga(vinyl)2 → Ga(vinyl)⁺ + C2H3 + 2 e⁻", "ωB97M-V": 9.59, "PBE0-D3(BJ)": 9.55, "r²SCAN-D4": 9.51, "B2GP-PLYP-D3(BJ)": 9.65, "CCSD(T)": 9.71}, {"member": "e⁻ + Ga(vinyl)3 → Ga(vinyl)2⁺ + C2H3 + 2 e⁻", "ωB97M-V": 9.64, "PBE0-D3(BJ)": 9.53, "r²SCAN-D4": 9.48, "B2GP-PLYP-D3(BJ)": 9.64, "CCSD(T)": 9.8}], "agreement": {"margin": 0.05, "all methods": {"on_each_member's_sign": {"agree": 3, "disagree": 0}, "on_each_pair's_order": {"agree": 2, "disagree": 0, "too_close_to_tell": 1}}, "PBE0-D3(BJ) against ωB97M-V": {"on_each_member's_sign": {"agree": 3, "disagree": 0}, "on_each_pair's_order": {"agree": 2, "disagree": 0, "too_close_to_tell": 1}, "mean_difference": -0.0367, "mean_absolute_difference_as_percent_of_the_mean_size": 0.7, "mean_absolute_difference_in_changes_between_members_as_percent_of_their_mean_size": 21.7}, "r²SCAN-D4 against ωB97M-V": {"on_each_member's_sign": {"agree": 3, "disagree": 0}, "on_each_pair's_order": {"agree": 2, "disagree": 0, "too_close_to_tell": 1}, "mean_difference": -0.0567, "mean_absolute_difference_as_percent_of_the_mean_size": 1.1, "mean_absolute_difference_in_changes_between_members_as_percent_of_their_mean_size": 33.3}, "B2GP-PLYP-D3(BJ) against ωB97M-V": {"on_each_member's_sign": {"agree": 3, "disagree": 0}, "on_each_pair's_order": {"agree": 2, "disagree": 0, "too_close_to_tell": 1}, "mean_difference": 0.0433, "mean_absolute_difference_as_percent_of_the_mean_size": 0.5, "mean_absolute_difference_in_changes_between_members_as_percent_of_their_mean_size": 10.1}, "CCSD(T) against ωB97M-V": {"on_each_member's_sign": {"agree": 3, "disagree": 0}, "on_each_pair's_order": {"agree": 2, "disagree": 0, "too_close_to_tell": 1}, "mean_difference": 0.117, "mean_absolute_difference_as_percent_of_the_mean_size": 1.2, "mean_absolute_difference_in_changes_between_members_as_percent_of_their_mean_size": 13.0}}}, {"quantity": "the threshold at 0 K of dissociative attachment, with the electron on what remains, in eV", "methods_and_checks": ["A threshold is the least energy that an electron has to bring for the parts at rest, with no barrier or resonance calculated, and a negative one means that the step gives out energy. Single points in PySCF, in a triple-zeta basis with diffuse functions (quadruple zeta for CCSD(T)), on ωB97X-D3(BJ) structures, with a shared spin–orbit shift and, unless the value is vertical, zero-point energy. A member may never have been made. Each ion has the lowest form that any start reached. Other isomers weren't searched for, and may lie lower. Thresholds of attachment aren't checked against measurements."], "members": [{"member": "e⁻ + Ga(vinyl) → Ga⁻ + C2H3", "note": "One determinant may give only part of the spin–orbit lowering of the free Ga⁻, so thresholds that produce it may be too high.", "ωB97M-V": 2.86, "PBE0-D3(BJ)": 2.62, "r²SCAN-D4": 2.43, "B2GP-PLYP-D3(BJ)": 2.9, "CCSD(T)": 2.79}, {"member": "e⁻ + Ga(vinyl)2 → Ga(vinyl)⁻ + C2H3", "ωB97M-V": 1.71, "PBE0-D3(BJ)": 1.62, "r²SCAN-D4": 1.47, "B2GP-PLYP-D3(BJ)": 1.78, "CCSD(T)": 1.67}, {"member": "e⁻ + Ga(vinyl)3 → Ga(vinyl)2⁻ + C2H3", "ωB97M-V": 2.33, "PBE0-D3(BJ)": 2.33, "r²SCAN-D4": 2.19, "B2GP-PLYP-D3(BJ)": 2.43, "CCSD(T)": 2.37}], "agreement": {"margin": 0.05, "all methods": {"on_each_member's_sign": {"agree": 3, "disagree": 0}, "on_each_pair's_order": {"agree": 3, "disagree": 0}}, "PBE0-D3(BJ) against ωB97M-V": {"on_each_member's_sign": {"agree": 3, "disagree": 0}, "on_each_pair's_order": {"agree": 3, "disagree": 0}, "mean_difference": -0.11, "mean_absolute_difference_as_percent_of_the_mean_size": 4.8, "mean_absolute_difference_in_changes_between_members_as_percent_of_their_mean_size": 20.9}, "r²SCAN-D4 against ωB97M-V": {"on_each_member's_sign": {"agree": 3, "disagree": 0}, "on_each_pair's_order": {"agree": 3, "disagree": 0}, "mean_difference": -0.27, "mean_absolute_difference_as_percent_of_the_mean_size": 11.7, "mean_absolute_difference_in_changes_between_members_as_percent_of_their_mean_size": 25.2}, "B2GP-PLYP-D3(BJ) against ωB97M-V": {"on_each_member's_sign": {"agree": 3, "disagree": 0}, "on_each_pair's_order": {"agree": 3, "disagree": 0}, "mean_difference": 0.07, "mean_absolute_difference_as_percent_of_the_mean_size": 3.0, "mean_absolute_difference_in_changes_between_members_as_percent_of_their_mean_size": 5.2}, "CCSD(T) against ωB97M-V": {"on_each_member's_sign": {"agree": 3, "disagree": 0}, "on_each_pair's_order": {"agree": 3, "disagree": 0}, "mean_difference": -0.0233, "mean_absolute_difference_as_percent_of_the_mean_size": 2.2, "mean_absolute_difference_in_changes_between_members_as_percent_of_their_mean_size": 9.6}}}]}